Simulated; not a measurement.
{"formula": "NiMn4O8", "space_group": "C2/m", "property": "relaxed structure and formation energy", "method": {"name": "r²SCAN+U (U = 2.4 eV on Ni and 1.7 eV on Mn)", "program": "dft", "known_error": "On oxides and halides with a U in our tests, it missed measured formation enthalpies by 0.03 eV per atom and volumes by 1% on average. Its competing phases and elements may have used any of our builds. Put on one zero, their energies agreed within 0.13 meV per atom in nine of ten, but about one magnetic run in fifty ended in another state."}, "notes": ["A learned potential took the relaxation's first steps, and DFT finished it. No distortion of lower symmetry was looked for, except any that an order of spins or orbitals brings, so the crystal may be unstable against one.", "The hull is built from a list of measured and predicted phases of these elements, in the same method. Most of those were relaxed by a learned potential and then loosely by DFT, which in a few left the potential's cell as it was.", "The energies of the metals with a U, and of O₂, F₂ and Cl₂, each have a shift that is fitted to measured formation enthalpies.", "The states at the Fermi level are averaged over about 0.1 eV.", "A label such as Mn1 counts that element's sites, in the structure's order.", "The formation energy is relative to Ni's fitted energy, Mn's fitted energy and O₂'s fitted energy.", "The relaxed crystal is itself among the listed phases, one from the Materials Project.", "r²SCAN+U can choose the wrong magnetic order, or give one to a crystal that really has none."], "caution": "Some of these results are doubtful; see the notes after them.", "structure": {"cell": {"a": 10.168, "b": 5.718, "c": 5.855, "beta": 123.65}, "sites": [["Ni", "2a", 0, 0, 0], ["Mn", "2b", 0, 0.5, 0], ["Mn", "2c", 0, 0, 0.5], ["Mn", "4e", 0.25, 0.25, 0], ["O", "4i", 0.2336, 0, 0.1954], ["O", "4i", 0.2468, 0, 0.778], ["O", "8j", 0.0259, 0.2536, 0.7897]], "relaxed_in": "r²SCAN+U (U = 2.4 eV on Ni and 1.7 eV on Mn)", "before_relaxation": {"source": "a calculated one from the Materials Project", "space_group": "C2/m", "cell": {"a": 10.339, "b": 5.805, "c": 5.945, "beta": 123.26}, "sites": [["Ni", "2a", 0, 0, 0], ["Mn", "2b", 0, 0.5, 0], ["Mn", "2c", 0, 0, 0.5], ["Mn", "4e", 0.25, 0.25, 0], ["O", "4i", 0.2305, 0, 0.194], ["O", "4i", 0.244, 0, 0.7755], ["O", "8j", 0.0276, 0.2535, 0.7945]]}}, "values": {"formation_energy_eV_per_atom": -1.718, "energy_above_hull_meV_per_atom": 118, "band_gap_eV": 0.0, "states_at_fermi_level_per_eV_per_atom": 0.31, "unenhanced_sommerfeld_coefficient_mJ_per_K2_per_mol_of_atoms": 0.74, "density_g_per_cm3": 4.76, "volume_Å3_per_atom": 10.9, "magnetic_order": "ferrimagnetic", "kind_of_order_is_decided_in_this_method": false, "net_moment_μB_per_formula_unit": 4.0, "dimensions_of_bonding": 3, "is_polar": false, "nearest_neighbours_Å": {"Mn–O": 1.9, "Ni–O": 1.98}, "neighbours": {"Ni": "6 O (2 at 1.98 and 4 at 2.01 Å) [NiO₆ octahedron, angles 80 to 100°]", "Mn1": "6 O (4 at 1.98 and 2 at 2.15 Å) [MnO₆ octahedron, angles 81 to 99°]", "Mn2": "6 O (2 at 2.10 and 4 at 2.13 Å) [MnO₆ octahedron, angles 79 to 101°]", "Mn3": "6 O (4 at 1.90 and 2 at 1.92 Å) [MnO₆ octahedron, angles 83 to 97°]", "O1": "2 Mn at 1.90 Å and 1 Ni at 1.98 Å", "O2": "4 Mn (2 at 1.92, 1 at 2.10 and 1 at 2.15 Å)", "O3": "3 Mn (1 at 1.90, 1 at 1.98 and 1 at 2.13 Å) and 1 Ni at 2.01 Å"}, "shortest_distances_of_other_pairs_Å": {"Ni–Mn": 2.86, "Mn–Mn": 2.86}, "lowest_mixture_of_other_formulas": [{"formula": "Mn5O8", "space_group": "C2/m", "share_of_atoms": 0.5, "formation_energy_eV_per_atom": -1.976, "structure_is_from": "the Materials Project"}, {"formula": "NiMnO3", "space_group": "R-3", "share_of_atoms": 0.385, "formation_energy_eV_per_atom": -1.655, "structure_is_from": "the Materials Project"}, {"formula": "MnO2", "space_group": "P4_2/mnm", "share_of_atoms": 0.115, "formation_energy_eV_per_atom": -1.836, "structure_is_from": "the Materials Project"}], "energy_above_that_mixture_meV_per_atom": 118}, "notes_on_the_results": {"notes": ["Through its 6 O, Ni shares edges with 8 Mn. Through their 6 O, Mn1 and Mn2 each share edges with 2 Ni and 4 Mn, and corners with 6 Mn (Mn–O–Mn 168 to 170°). Through its 6 O, Mn3 shares edges with 2 Ni and 6 Mn.", "Another structure of this formula, one from Alexandria in space group C2/m too but with its atoms arranged differently, lies 58 meV per atom below the crystal. That structure has a formation energy of −1.776 eV per atom and 11.2 Å³ per atom, and is listed with 13 atoms in its primitive cell. On its own mesh of k-points, that structure's gap is 1.6 eV in r²SCAN+U (a full calculation may find another magnetic order, and a gap that differs by about 1 eV).", "The magnetic order is undecided, since the lowest states are too close to rank with confidence.", "Occupations of the d shells' natural orbitals, out of 1 for each spin, with U = 1.7 eV on Mn and 2.4 eV on Ni: Ni, majority 1.00 × 2, 0.99 × 2, 0.88 and minority 0.99 × 3, 0.22, 0.21; Mn1, majority 0.99 × 3, 0.88, 0.62 and minority 0.21, 0.14, 0.08, 0.06, 0.05; Mn2, majority 0.99 × 3, 0.91, 0.86 and minority 0.12 × 2, 0.05, 0.04, 0.03; Mn3, majority 0.99 × 3, 0.50, 0.49 and minority 0.35, 0.32, 0.15, 0.12, 0.11.", "The electrons with a U may settle in several states, and this is the lowest that a search found in this cell.", "The crystal comes out as a metal with its U, which suits insulators: a U favours moments, and an order of charges or orbitals that would open a gap can be missed."]}, "run_times": {"relaxation_and_ground_state": ["The learned potential PET-OMat, first guess at the structure, which DFT may not use (13 atoms): 8 s on 4 vCPUs (Intel Xeon).", "r²SCAN+U single point, 27 runs (13 atoms, spin-polarised): from 9 s (48 k-points, light settings) to 25 s (4×4×4 k-mesh) on 4 vCPUs (AMD EPYC), summing to 7.2 min.", "r²SCAN+U single point, 22 runs (spin-polarised): from 8 s (13 atoms, 5×5×5 k-mesh, light settings) to 26 s (13 atoms, 576 k-points) on 16 vCPUs (AMD EPYC), summing to 5.3 min.", "r²SCAN+U search for the lowest filling of the orbitals, 2 runs (13 atoms, 16 k-points, spin-polarised, light settings): 11 to 42 s each on 4 vCPUs (AMD EPYC).", "r²SCAN+U relaxation, 2 runs (13 atoms, 300 k-points, spin-polarised): 34 s (8 steps) and 34 s (9 steps) on 16 vCPUs (AMD EPYC).", "r²SCAN+U single point with band energies, 3 runs (13 atoms, 576 k-points, spin-polarised): from 18 s (bands at 51 k-points) to 34 s (bands at 453 k-points) on 16 vCPUs (AMD EPYC), summing to 71 s.", "Together these used 2.6 vCPU-hours."]}}